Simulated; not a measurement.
{"formula": "SrLa3Ti4O12", "space_group": "P1", "property": "orbital make-up of the electronic states", "method": {"name": "r²SCAN+U (U = 1.4 eV on Ti), with Löwdin's projections of the states", "program": "our DFT code", "known_error": "In our tests on eleven compounds of Cr to Ni, VASP's U, which acts on other orbitals than our DFT code's, gave the d states 1 to 9 points more of the valence edge, in one made the lowest empty state another band's, and moved the d states' centre up by up to 0.4 eV and the anion's p down by up to 0.6 in the five where those were compared, while another choice of orbitals often changes a share by 10 to 60% of itself."}, "notes": ["Our DFT code projects the states on free atoms' orbitals, made orthogonal by Löwdin's method, and our own script averages over energy, so counts and shares are approximate.", "A shell's centre is the mean energy of the middle 80% of its filled states, over all its element's atoms, and its marks are the means around their 10% and 90% points. Its count includes its share of the bonds, so a formally empty shell has one too.", "What a shell has below the lowest energy that is counted, as in the 2s bands of N, O and F, is left out, so its count can be short.", "Energies are from the valence-band top, and states are counted down to −12 eV. A shell may have gaps between its marks, so its centre is a mean and needn't be a level. Weight in a distant band can pull a mark far out, and the centre too.", "The U lowers the filled states of the shell that it acts on and raises the empty ones, so these figures depend on its size.", "The shares of the highest filled and the lowest empty state are means over any states that are degenerate with them. Those within 0.3 eV can differ, since a flatter band nearby can outweigh that state.", "The rest of the states lies in shells that aren't named, such as most elements' outer s, or in no orbital, as between the atoms. Most metals' empty p shells aren't projected on, so their neighbours' counts and shares take in part of that weight.", "The empty d shell of Sr is projected on for the shares, and not for the counts.", "The d shells of Sr and La are wide enough to take in part of the neighbours' states, so their weight in the filled states can be too high.", "The f shell of La is empty in the free atom, so its count is mixed in from other states, and its weight in the filled states depends much on the projection.", "r²SCAN puts the empty f levels of La too low, so their share of the lowest empty states can be too high.", "The remaining notes are on the crystal's structure and ground state.", "r²SCAN+U can choose the wrong magnetic order, or give one to a crystal that really has none.", "A U can give moments to a compound with one d electron that really has none, as it does the metal SrVO₃, and VO₂, whose ions really pair.", "With a U, an order of the d orbitals can distort a crystal far more than it really does."], "caution": "The crystal's structure or ground state is in some doubt; see the notes after the results.", "values": {"filled_shells": {"La 5d": {"electrons_per_atom": 1.1, "centre_eV": -5.36, "lower_mark_eV": -6.6, "upper_mark_eV": -3.7}, "La 4f": {"electrons_per_atom": 0.2, "centre_eV": -4.33, "lower_mark_eV": -6.0, "upper_mark_eV": -2.0}, "Ti 3d": {"electrons_per_atom": 2.1, "centre_eV": -4.12, "lower_mark_eV": -6.4, "upper_mark_eV": -0.1}, "O 2p": {"electrons_per_atom": 4.9, "centre_eV": -4.84, "lower_mark_eV": -6.4, "upper_mark_eV": -3.4}}, "shares_within_0.3_eV_of_the_valence_band_top_percent": {"Ti 3d": 80, "O 2p": 14, "La 5d": 2, "La 4f": 2, "the rest": 1}, "shares_within_0.3_eV_of_the_conduction_band_bottom_percent": {"Ti 3d": 78, "O 2p": 10, "La 4f": 6, "La 5d": 4, "Sr 4d": 1, "the rest": 2}, "shares_of_the_highest_filled_state_percent": {"Ti 3d": 77, "O 2p": 16, "La 5d": 3, "La 4f": 2, "the rest": 2}, "shares_of_the_lowest_empty_state_percent": {"Ti 3d": 84, "La 5d": 5, "La 4f": 5, "O 2p": 4, "Sr 4d": 1, "the rest": 1}}, "structure": {"cell": {"a": 5.608, "b": 5.622, "c": 7.898, "alpha": 90.18, "beta": 90.48, "gamma": 90.02}, "sites": [["Sr", "1a", 0, 0, 0], ["La", "1a", 0.4329, 0.5018, 0.5006], ["La", "1a", 0.5039, 0.5147, 0.0009], ["La", "1a", 0.9306, 0.0129, 0.4998], ["Ti", "1a", 0.4671, 0.0056, 0.2491], ["Ti", "1a", 0.4674, 0.006, 0.7519], ["Ti", "1a", 0.9681, 0.5077, 0.2485], ["Ti", "1a", 0.9684, 0.5078, 0.7529], ["O", "1a", 0.1733, 0.2248, 0.2917], ["O", "1a", 0.1812, 0.2342, 0.704], ["O", "1a", 0.2519, 0.7126, 0.7866], ["O", "1a", 0.2677, 0.7164, 0.216], ["O", "1a", 0.4649, 0.0842, 0.9939], ["O", "1a", 0.4749, 0.9333, 0.5054], ["O", "1a", 0.674, 0.2901, 0.2894], ["O", "1a", 0.6921, 0.2926, 0.7051], ["O", "1a", 0.751, 0.7743, 0.7833], ["O", "1a", 0.7588, 0.784, 0.2187], ["O", "1a", 0.9558, 0.4417, 0.9918], ["O", "1a", 0.9833, 0.5854, 0.5059]], "relaxed_in": "r²SCAN+U (U = 1.4 eV on Ti)", "starting_structure": "a guess, made by putting other elements into another crystal's structure, and relaxing or resizing it with learned potentials"}, "ground_state": {"method": "r²SCAN+U", "program": "our DFT code", "energy_above_hull_meV_per_atom": 0, "magnetic_order": "antiferromagnetic", "kind_of_order_is_decided_in_this_method": false}, "notes_on_the_results": {"notes": ["The remaining notes are on the crystal's structure and ground state.", "The crystal's relaxation began in space group P2 with 20 atoms in the primitive cell, and didn't keep that symmetry.", "Against the structure on which the magnetic orders were first compared, the lowest one's relaxation shifts atoms by up to 0.29 Å.", "The electrons with a U may settle in several states, and this is the lowest that a search found in this cell."]}, "run_times": {"this_property": ["Our DFT code, r²SCAN+U single point with density of states, 2 runs (40 atoms, 4×4×4 k-mesh, 7×7×7 k-mesh for the density of states, spin-polarised): 10 min each on 16 vCPUs (AMD EPYC).", "Of these, the runs added for the analysis of the shells (methods run: r²SCAN+U) used 2.7 vCPU-hours.", "Of these, the runs added for the analysis of the band edges (methods run: r²SCAN+U) used 2.7 vCPU-hours.", "A calculation may also rest on runs that weren't added for it."]}}